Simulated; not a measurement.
{"formula": "Ru2MnSi", "space_group": "Fm-3m", "property": "magnetic ground state among collinear orders", "method": {"name": "r²SCAN", "program": "dft", "known_error": "On metals of V to Ni other than oxides and halides in our tests, it told rightly whether a magnet has a net moment or is an antiferromagnet in 82 of 96, made strong magnets' net moments 14% too large on average, and gave moments to 13 of 22 that have no magnetic order."}, "notes": ["The moments are spins alone, and a site's is that within a sphere whose radius is about 0.4 of its atom's shortest bond.", "r²SCAN can give a metal moments that are too large, or that the real one lacks, and can choose the wrong order."], "caution": "Some of these results are doubtful; see the notes after them.", "structure": {"cell": {"a": 5.883}, "sites": [["Ru", "8c", 0.25, 0.25, 0.25], ["Mn", "4a", 0, 0, 0], ["Si", "4b", 0.5, 0.5, 0.5]], "relaxed_in": "r²SCAN", "starting_structure": "a calculated one from the Materials Cloud three-dimensional crystals database, as copied in the data set Massive Atomic Diversity"}, "values": {"magnetic_order": "antiferromagnetic", "kind_of_order_is_decided_in_this_method": true, "net_moment_μB_per_formula_unit": 0.0, "site_moments_μB": {"Ru": [0.08, -0.08], "Mn": [3.29, -3.29]}, "list_of_orders": [{"order": "the ground state's order (spins opposed in half of the Mn–Mn pairs at 4.16 Å and all at 5.88 Å)", "energy_meV_per_magnetic_atom": -77}, {"order": "parallel spins", "energy_meV_per_magnetic_atom": 0}, {"order": "spins opposed in 2/3 of the Mn–Mn pairs at 4.16 Å and none at 5.88 Å", "energy_meV_per_magnetic_atom": 38}, {"order": "spins opposed in 2/3 of the Mn–Mn pairs at 4.16 Å and 1/3 at 5.88 Å", "energy_meV_per_magnetic_atom": 59}]}, "ground_state": {"method": "r²SCAN", "program": "dft", "energy_above_hull_meV_per_atom": 0}, "notes_on_the_results": {"notes": ["By their coarse meshes of k-points, the list's energies can be several meV off.", "Spins are opposed in half of the Mn–Mn pairs at 4.16 Å and in all at 5.88 Å. The spins form alternating (111) layers, 3.4 Å apart.", "This is the lowest state found from four collinear starts. The list's distances and energies, per Mn, are from rougher runs with fewer k-points, on the structure relaxed from parallel spins. With the two compared states relaxed and with the full k-points, this state lies 79 meV per Mn below parallel spins.", "In its magnetic order, a distortion shifts atoms by up to 0.01 Å, which is averaged out in the structure that is given."]}}